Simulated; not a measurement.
{"formula": "LaNi", "space_group": "Cmcm", "property": "relaxed structure and ground state", "method": {"name": "optB86b-vdW", "program": "VASP 6.6.1", "in_general": "The crystal is relaxed with density functional theory in VASP, a plane-wave PAW code, using optB86b-vdW, a nonlocal van der Waals functional, with spin. DFT starts from a learned potential's guess (PET-MAD or PET-OMat) where that lies near the starting structure, and from the starting structure too where the guess goes far. A few collinear magnetic orders are tried wherever a moment survives, and the relaxation keeps the starting symmetry unless such an order lowers it. All this is at 0 K, for perfectly ordered crystals, without zero-point energy, spin–orbit coupling or a Hubbard U. VASP gives the energies, forces and stresses, and our own optimiser moves the atoms and the cell, with the stress corrected for the finite cutoff."}, "values": {"volume_Å3_per_atom": 22.2, "density_g_per_cm3": 7.39, "formation_energy_eV_per_atom": -0.343, "band_gap_eV": 0.0, "magnetic_order": "none"}, "structure": {"cell": {"a": 3.813, "b": 10.72, "c": 4.345}, "sites": [["La", "4c", 0, 0.1346, 0.25], ["Ni", "4c", 0, 0.4224, 0.25]], "relaxed_in": "optB86b-vdW", "starting_structure": "a calculated one from the Materials Project", "before_relaxation": {"space_group": "Cmcm", "cell": {"a": 3.81, "b": 10.904, "c": 4.363}, "sites": [["La", "4c", 0, 0.1335, 0.25], ["Ni", "4c", 0, 0.4272, 0.25]]}}, "notes_on_the_results": {"notes": ["Relaxed LaNi: space group Cmcm, 4 atoms in the primitive cell, 22.20 Å³ per atom, 7.39 g/cm³", "Neighbours: La has 7 Ni (4 at 2.95, 2 at 2.97 and 1 at 3.08 Å) and 8 La (2 at 3.61, 4 at 3.80 and 2 at 3.81 Å). Ni has 2 Ni at 2.74 Å and 7 La (4 at 2.95, 2 at 2.97 and 1 at 3.08 Å).", "Formation energy: −0.343 eV per atom, from double hcp La (space group P6_3/mmc) and ferromagnetic fcc Ni (space group Fm-3m).", "Magnetism: no moments. No lower state came from starting with parallel or opposed spins.", "Band gap (optB86b-vdW): none, so it is a metal. The density of states at the Fermi level, averaged over about 0.1 eV, is 0.80 per eV per atom."]}, "run_times": {"this_calculation": ["VASP, optB86b-vdW single point, 11 runs (light settings): from 40 s (4 atoms, 75 k-points, spin-polarised) to 5.3 min (8 atoms, 144 k-points, spin-polarised) on 16 vCPUs, summing to 27 min.", "The learned potential PET-OMat, finite-difference Hessian to precondition DFT's relaxation, 2 runs (4 atoms): 12 s each on 4 vCPUs (AMD EPYC).", "VASP, optB86b-vdW relaxation, 2 runs (4 atoms): 8.2 min (200 k-points, 8 steps) and 12 min (1,200 k-points, 6 steps) on 16 vCPUs (Intel Xeon).", "VASP, optB86b-vdW single point with band energies (4 atoms, 480 k-points, bands at 238 k-points): 3.0 min on 16 vCPUs (Intel Xeon).", "Together these used 14 vCPU-hours."]}}